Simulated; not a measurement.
{"formula": "CrGeWO6", "space_group": "P4_2nm", "property": "orbital make-up of the electronic states", "method": {"name": "r²SCAN+U (U = 1 eV on Cr and 3 eV on W), with Löwdin's projections of the states", "program": "our DFT code", "known_error": "In our tests on eleven compounds of Cr to Ni, VASP's U, which acts on other orbitals than our DFT code's, gave the d states 1 to 9 points more of the valence edge, in one made the lowest empty state another band's, and moved the d states' centre up by up to 0.4 eV and the anion's p down by up to 0.6 in the five where those were compared, while another choice of orbitals often changes a share by 10 to 60% of itself."}, "notes": ["Our DFT code projects the states on free atoms' orbitals, made orthogonal by Löwdin's method, and our own script averages over energy, so counts and shares are approximate.", "A shell's centre is the mean energy of the middle 80% of its filled states, over all its element's atoms, and its marks are the means around their 10% and 90% points. Its count includes its share of the bonds, so a formally empty shell has one too.", "What a shell has below the lowest energy that is counted, as in the 2s bands of N, O and F, is left out, so its count can be short.", "Energies are from the valence-band top, and states are counted down to −12 eV, or −17 for Ge 4s. A shell may have gaps between its marks, so its centre is a mean and needn't be a level. Weight in a distant band can pull a mark far out, and the centre too.", "The U lowers the filled states of the shell that it acts on and raises the empty ones, so these figures depend on its size.", "The shares of the highest filled and the lowest empty state are means over any states that are degenerate with them. Those within 0.3 eV can differ, since a flatter band nearby can outweigh that state.", "The rest of the states lies in shells that aren't named, such as most elements' outer s, or in no orbital, as between the atoms. Most metals' empty p shells aren't projected on, so their neighbours' counts and shares take in part of that weight.", "These states are calculated without spin–orbit coupling, which would split W 5d.", "The remaining notes are on the crystal's structure and ground state.", "The gap in r²SCAN+U may be too narrow, but a U on Mo or W can also open a gap in a crystal that is really a metal.", "The magnetic orders were compared without spin–orbit coupling, which is strong on W, and can change which is lowest.", "r²SCAN+U can choose the wrong magnetic order, or give one to a crystal that really has none."], "caution": "The crystal's structure or ground state is in some doubt; see the notes after the results.", "structure": {"cell": {"a": 4.509, "c": 9.015}, "sites": [["Cr", "2a", 0, 0, 0], ["Ge", "2a", 0, 0, 0.3355], ["W", "2a", 0, 0, 0.6686], ["O", "4c", 0.1912, 0.1912, 0.4971], ["O", "4c", 0.1955, 0.1955, 0.1752], ["O", "4c", 0.204, 0.204, 0.8361]], "relaxed_in": "r²SCAN+U (U = 1 eV on Cr and 3 eV on W)", "starting_structure": "a calculated one from the Alexandria database"}, "values": {"filled_shells": {"Cr 3d": {"electrons_per_atom": 4.0, "centre_eV": -2.44, "lower_mark_eV": -5.8, "upper_mark_eV": -0.5}, "Ge 4s": {"electrons_per_atom": 0.6, "centre_eV": -8.61, "lower_mark_eV": -9.4, "upper_mark_eV": -3.3}, "Ge 4p": {"electrons_per_atom": 0.9, "centre_eV": -6.01, "lower_mark_eV": -7.4, "upper_mark_eV": -3.1}, "W 5d": {"electrons_per_atom": 3.2, "centre_eV": -4.35, "lower_mark_eV": -7.4, "upper_mark_eV": -0.1}, "O 2p": {"electrons_per_atom": 5.0, "centre_eV": -3.93, "lower_mark_eV": -6.9, "upper_mark_eV": -1.7}}, "shares_within_0.3_eV_of_the_valence_band_top_percent": {"W 5d": 50, "O 2p": 32, "Cr 3d": 11, "Ge 4s": 2, "Ge 4p": 1, "the rest": 3}, "shares_within_0.3_eV_of_the_conduction_band_bottom_percent": {"W 5d": 55, "O 2p": 22, "Cr 3d": 14, "Ge 4s": 2, "Ge 4p": 2, "the rest": 5}, "shares_of_the_highest_filled_state_percent": {"W 5d": 58, "O 2p": 31, "Cr 3d": 4, "Ge 4p": 2, "Ge 4s": 2, "the rest": 3}, "shares_of_the_lowest_empty_state_percent": {"W 5d": 60, "O 2p": 19, "Cr 3d": 14, "Ge 4p": 3, "the rest": 4}}, "ground_state": {"method": "r²SCAN+U", "program": "our DFT code", "energy_above_hull_meV_per_atom": 0, "magnetic_order": "antiferromagnetic"}, "notes_on_the_results": {"notes": ["The remaining notes are on the crystal's structure and ground state.", "The electrons with a U may settle in several states, and this is the lowest that a search found in this cell."]}, "run_times": {"this_property": ["Our DFT code, r²SCAN+U single point with density of states (18 atoms, 108 k-points, 864-point k-mesh for the density of states, spin-polarised): 84 s on 16 vCPUs (Intel Xeon)."]}}